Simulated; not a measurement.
{"material": "amorphous SiO₂/largely crystalline HfO₂ with an oxide layer of 75% Pm and 25% Pb", "family": "dipole layers between amorphous silica and largely crystalline hafnia", "design": {"dopant": "Pm", "codopant": "Pb", "share": 25}, "added_cations_1e14_per_cm2": {"Pb": 1.81, "Pm": 5.44}, "method": "Learned potentials made this structure. NEP89 quenched the two films, and PET-MAD relaxed them, and then, with every mass set to 25 u, melted the middle of the stack at 5000 K, held it at 3200 K for 4.5 ps, cooled it to 1400 K in 9 ps and then to 100 K, and relaxed it. r²SCAN in our DFT code at 500 eV (PAW, Γ point, dipole correction) then relaxed it for up to 12 steps, towards 0.12 eV/Å. Atoms tagged 0 stayed where the potentials put them, and those tagged 2 moved as one body. The undoped stacks' and crystalline oxides' values were calculated beforehand in our DFT code, with the same PAW files. A threshold shift is the vacuum step of a blank, which is the same stack with a layer of HfO₂, less this stack's. The learned potential is poor for open 4f shells, so it melted La in place of Pm, and only the DFT relaxation tells the two apart. There Pm is trivalent, with its 4f electrons held in the core, so their levels are left out of the gap.", "check_against_measurements": "This method missed its check: for six elements, differences between mean shifts were 0.32 V off, where 0.25 was allowed and predicting no change gives 0.44. That supports a large change's direction, and not its size. The other quantities are unchecked. No measured shift was compared for Pb. No measured shift was compared for Pm.", "limits": "There is no silicon channel, gate metal or fixed charge, and the layer was put at the interface by hand. The potentials have no explicit long-range electrostatics. PET-MAD's energies favour large dipoles more than r²SCAN's do, so it probably exaggerates differences between layers. The slab's free faces can set its gap. The melt's height is fixed by an assumed volume for each oxide, which the added thickness mostly repeats.", "note": "This is one small glass. Its step scatters from glass to glass by 0.6 to 1.2 V, depending on the layer, so only the mean of many is a prediction. A state's shares are as our DFT code divides it among the atoms, and another division would give other shares.", "caution": "Some of these results are doubtful; see the notes after them.", "zero_of_the_shifts": "The blank only adds HfO₂ to HfO₂, which should shift nothing, yet its vacuum step lies 0.26 ± 0.05 V from that of the stack with no layer, for an unknown cause. So the zero of these shifts is unsure by about that much, and those from the blank were mostly more negative than the measured ones.", "threshold_shift_of_all_cells_V": {"mean": -0.621, "standard_error": 0.069, "cells": 128, "mean_from_the_stack_with_no_layer": -0.356}, "r2SCAN": {"vacuum_step_hafnia_less_silica_eV": -1.965, "slab_gap_eV": 2.389, "highest_filled_state_shares": {"O": 0.92, "Si": 0.08, "Hf": 0.0, "Pm": 0.0, "Pb": 0.0}, "lowest_empty_state_shares": {"O": 0.39, "Si": 0.0, "Hf": 0.61, "Pm": 0.0, "Pb": 0.0}, "threshold_shift_V": 1.191, "largest_force_left_eV_per_angstrom": 0.247, "dopants": {"Pb": {"effective_coordination_number": 3.36, "oxygen_bond_angstrom": 2.337, "share_of_its_oxygens_on_Si": 0.71, "share_of_its_oxygens_on_Hf": 0.14}, "Pm": {"effective_coordination_number": 5.24, "oxygen_bond_angstrom": 2.365, "share_of_its_oxygens_on_Si": 0.56, "share_of_its_oxygens_on_Hf": 0.52}}, "Si_O_Si_bridges": 39, "oxygens_on_one_Si": 18, "O_O_bonds": 0}, "structure_from_the_learned_potentials": {"cell_angstrom": [10.5, 10.5, 30.0], "elements": "O O O O O O Si O O O O Si O Si O O O O O O Si Si O O O Si O O Si Si O O Si O O O Si Si O O O Si O Si O Si O O O O O Si Si Si O O Si Si O Si O Si O Si O O O Si O O O Si O O O Hf O O O Hf Hf Hf O O O Hf Hf O O O O O O O O O O O Hf O O Hf O Hf O Hf O O Hf Hf O O Hf O O Hf Hf Hf O O O O O Hf Hf Hf O O O O O O Hf O O O Hf Hf O O Hf Hf O O Pm Pm O O O O O O O Pm Pb Pb O Pm O O O Pm Pm", "tags": "1000110101101101010001000110101111010011010010111001100011011011001000101211222212112122121222211111122121122121211221122221211112122112111222121111111111111111111", "positions_angstrom": [[8.195, 8.446, 12.45], [0.661, 9.747, 8.434], [6.392, 0.08, 6.169], [7.056, 6.276, 8.059], [7.318, 5.881, 12.403], [6.556, 4.6, 10.072], [3.548, 4.322, 8.681], [10.002, 6.44, 14.538], [1.014, 5.761, 5.811], [1.898, 8.989, 10.703], [5.805, 10.427, 13.155], [2.032, 4.522, 6.11], [2.707, 6.87, 11.943], [5.587, 8.451, 9.558], [0.21, 8.219, 6.316], [8.641, 1.969, 9.686], [8.786, 9.761, 7.159], [3.419, 5.267, 9.974], [6.623, 9.384, 8.584], [3.448, 2.837, 9.328], [7.683, 5.137, 8.99], [4.959, 9.231, 12.469], [4.848, 4.446, 7.712], [6.923, 8.059, 6.234], [3.56, 4.6, 5.458], [10.231, 6.402, 9.797], [5.666, 7.803, 12.838], [0.083, 6.417, 8.223], [1.564, 10.235, 9.747], [8.781, 2.547, 8.184], [5.148, 9.473, 10.839], [0.838, 5.504, 10.619], [2.166, 8.38, 12.159], [3.392, 9.192, 12.871], [0.452, 0.403, 6.056], [8.826, 0.714, 12.331], [10.4, 6.648, 6.613], [6.131, 1.59, 6.737], [8.868, 5.546, 10.044], [4.07, 2.587, 16.704], [1.228, 3.154, 5.661], [7.032, 7.446, 12.008], [7.602, 1.926, 7.296], [0.953, 1.858, 6.622], [9.983, 7.872, 10.305], [5.069, 4.354, 6.105], [6.794, 7.614, 10.413], [4.48, 7.719, 8.795], [5.07, 4.598, 12.344], [2.431, 1.623, 7.232], [10.278, 2.245, 7.676], [0.447, 7.784, 14.549], [6.582, 4.563, 11.72], [3.51, 1.493, 8.424], [5.62, 2.829, 5.785], [5.017, 1.381, 7.89], [6.002, 7.773, 17.284], [3.825, 3.793, 13.062], [8.871, 6.285, 6.126], [2.369, 5.516, 11.168], [0.572, 0.743, 10.524], [7.275, 6.494, 6.468], [4.074, 2.244, 12.902], [4.422, 4.013, 16.068], [2.263, 4.556, 7.722], [8.531, 4.134, 8.052], [7.416, 3.283, 12.208], [10.399, 9.663, 6.989], [6.222, 5.468, 5.713], [3.064, 0.186, 9.233], [3.818, 5.242, 17.086], [7.186, 9.444, 7.048], [3.492, 4.22, 14.642], [4.075, 10.271, 24.529], [7.847, 3.916, 20.298], [0.758, 5.529, 19.156], [9.311, 2.624, 22.528], [7.571, 7.83, 24.484], [7.577, 10.273, 24.532], [5.822, 3.872, 24.112], [5.803, 8.176, 20.494], [7.574, 1.213, 23.007], [0.657, 9.123, 20.061], [1.075, 5.698, 17.191], [4.073, 2.578, 24.479], [2.345, 8.22, 20.464], [4.077, 6.458, 23.006], [9.324, 0.094, 22.718], [0.332, 2.266, 16.521], [4.072, 5.021, 24.537], [8.302, 4.311, 17.541], [2.317, 2.618, 22.527], [0.577, 5.018, 24.542], [9.319, 7.872, 22.526], [5.826, 0.095, 22.715], [9.128, 1.56, 18.674], [5.711, 6.954, 18.761], [2.431, 4.313, 12.304], [2.145, 2.426, 20.273], [4.088, 1.871, 20.775], [2.459, 9.186, 17.232], [5.827, 9.123, 24.104], [5.82, 2.621, 22.524], [7.545, 5.432, 19.003], [7.572, 5.022, 24.541], [9.314, 2.501, 20.428], [10.458, 8.993, 15.489], [0.567, 2.576, 24.482], [9.321, 3.872, 24.116], [6.002, 2.589, 20.375], [5.826, 5.342, 22.722], [4.091, 9.21, 20.133], [7.574, 6.461, 23.012], [7.304, 6.945, 16.874], [5.646, 4.307, 19.296], [2.328, 9.12, 24.105], [0.578, 6.455, 23.009], [9.309, 8.155, 20.191], [9.385, 6.431, 19.07], [2.333, 7.867, 22.52], [7.567, 2.579, 24.485], [4.081, 7.828, 24.477], [9.326, 5.345, 22.729], [4.082, 5.491, 19.158], [4.074, 1.209, 23.004], [8.938, 2.582, 16.683], [7.46, 6.725, 20.786], [7.45, 9.274, 20.265], [0.745, 6.669, 20.868], [0.583, 7.826, 24.476], [6.051, 1.369, 18.813], [2.326, 5.34, 22.719], [9.325, 9.124, 24.109], [2.171, 1.233, 18.739], [7.991, 0.814, 16.57], [0.575, 10.267, 24.535], [7.646, 0.089, 18.488], [2.764, 7.297, 16.753], [0.519, 1.431, 20.962], [2.322, 0.092, 22.716], [0.573, 1.208, 23.009], [2.323, 3.871, 24.112], [0.248, 3.717, 19.729], [5.827, 7.87, 22.52], [0.918, 4.537, 15.306], [0.456, 10.38, 17.469], [4.694, 7.684, 16.364], [9.144, 9.204, 18.445], [0.817, 8.386, 13.052], [9.176, 3.682, 14.959], [4.153, 6.638, 20.889], [2.512, 6.944, 18.856], [7.584, 1.398, 20.921], [4.104, 0.544, 17.758], [5.667, 1.555, 11.56], [8.046, 10.045, 14.144], [1.896, 7.087, 15.013], [8.918, 9.749, 10.461], [5.931, 4.316, 15.651], [6.151, 9.326, 17.736], [2.612, 4.341, 19.697], [9.646, 2.54, 11.606], [7.765, 5.508, 15.062]]}, "structure_after_r2SCAN": {"cell_angstrom": [10.5, 10.5, 30.0], "elements": "O O O O O O Si O O O O Si O Si O O O O O O Si Si O O O Si O O Si Si O O Si O O O Si Si O O O Si O Si O Si O O O O O Si Si Si O O Si Si O Si O Si O Si O O O Si O O O Si O O O Hf O O O Hf Hf Hf O O O Hf Hf O O O O O O O O O O O Hf O O Hf O Hf O Hf O O Hf Hf O O Hf O O Hf Hf Hf O O O O O Hf Hf Hf O O O O O O Hf O O O Hf Hf O O Hf Hf O O Pm Pm O O O O O O O Pm Pb Pb O Pm O O O Pm Pm", "tags": "1000110101101101010001000110101111010011010010111001100011011011001000101211222212112122121222211111122121122121211221122221211112122112111222121111111111111111111", "positions_angstrom": [[7.995, 8.56, 11.94], [0.661, 9.747, 8.434], [6.392, 0.08, 6.169], [7.056, 6.276, 8.059], [7.299, 5.977, 12.303], [6.6, 4.495, 10.021], [3.548, 4.322, 8.681], [10.447, 6.232, 14.325], [1.014, 5.761, 5.811], [1.939, 8.924, 10.595], [5.806, 10.511, 13.119], [2.032, 4.522, 6.11], [2.876, 6.926, 11.848], [5.422, 8.507, 9.436], [0.21, 8.219, 6.316], [8.679, 1.97, 9.693], [8.786, 9.761, 7.159], [3.436, 5.296, 9.942], [6.623, 9.384, 8.584], [3.448, 2.837, 9.328], [7.683, 5.137, 8.99], [4.952, 9.331, 12.41], [4.848, 4.446, 7.712], [6.923, 8.059, 6.234], [3.56, 4.6, 5.458], [10.209, 6.501, 9.784], [5.616, 7.892, 12.782], [0.083, 6.417, 8.223], [1.576, 10.215, 9.726], [8.781, 2.547, 8.184], [5.168, 9.568, 10.779], [0.844, 5.656, 10.65], [2.246, 8.4, 12.058], [3.382, 9.317, 12.786], [0.452, 0.403, 6.056], [8.728, 0.63, 12.291], [10.4, 6.648, 6.613], [6.131, 1.59, 6.737], [8.84, 5.642, 10.033], [4.793, 2.471, 16.39], [1.228, 3.154, 5.661], [6.844, 7.474, 11.783], [7.602, 1.926, 7.296], [0.953, 1.858, 6.622], [9.953, 7.992, 10.191], [5.069, 4.354, 6.105], [6.317, 7.368, 10.278], [4.255, 8.018, 8.581], [5.139, 4.577, 12.168], [2.431, 1.623, 7.232], [10.278, 2.245, 7.676], [0.89, 7.566, 14.394], [6.668, 4.589, 11.648], [3.51, 1.493, 8.424], [5.62, 2.829, 5.785], [5.017, 1.381, 7.89], [6.678, 7.625, 16.642], [3.932, 3.694, 12.776], [8.871, 6.285, 6.126], [2.393, 5.598, 11.121], [0.579, 0.682, 10.565], [7.275, 6.494, 6.468], [4.075, 2.176, 12.408], [4.964, 3.867, 15.643], [2.263, 4.556, 7.722], [8.531, 4.134, 8.052], [7.608, 3.439, 12.235], [10.399, 9.663, 6.989], [6.222, 5.468, 5.713], [3.064, 0.186, 9.233], [4.511, 5.177, 16.604], [7.186, 9.444, 7.048], [3.778, 3.961, 14.404], [4.838, 10.309, 23.877], [8.656, 3.855, 19.5], [1.525, 5.46, 18.57], [10.074, 2.662, 21.875], [8.334, 7.869, 23.831], [8.34, 10.311, 23.88], [6.585, 3.91, 23.459], [6.563, 8.171, 19.835], [8.336, 1.251, 22.354], [1.439, 9.108, 19.33], [1.83, 5.568, 16.651], [4.835, 2.616, 23.826], [3.122, 8.23, 19.797], [4.84, 6.496, 22.354], [10.087, 0.132, 22.066], [1.064, 2.275, 15.892], [4.834, 5.059, 23.885], [8.958, 4.187, 16.717], [3.08, 2.656, 21.874], [1.34, 5.056, 23.889], [10.082, 7.91, 21.874], [6.589, 0.133, 22.062], [9.879, 1.437, 18.006], [6.422, 6.904, 18.154], [2.479, 4.376, 12.274], [2.898, 2.389, 19.629], [4.853, 1.843, 20.138], [3.28, 9.127, 16.714], [6.589, 9.161, 23.452], [6.583, 2.659, 21.871], [8.295, 5.381, 18.238], [8.335, 5.061, 23.889], [10.076, 2.436, 19.749], [11.197, 8.646, 15.541], [1.33, 2.614, 23.83], [10.084, 3.911, 23.464], [6.762, 2.536, 19.697], [6.588, 5.38, 22.07], [4.86, 9.231, 19.434], [8.337, 6.499, 22.359], [7.923, 6.689, 16.243], [6.393, 4.273, 18.687], [3.09, 9.158, 23.452], [1.341, 6.493, 22.357], [10.054, 8.039, 19.566], [10.124, 6.312, 18.418], [3.096, 7.905, 21.867], [8.329, 2.618, 23.832], [4.844, 7.867, 23.825], [10.088, 5.384, 22.077], [4.824, 5.451, 18.602], [4.836, 1.247, 22.352], [9.666, 2.404, 15.999], [8.226, 6.712, 20.106], [8.186, 9.266, 19.672], [1.429, 6.716, 20.234], [1.345, 7.864, 23.824], [6.8, 1.239, 18.209], [3.088, 5.378, 22.067], [10.088, 9.162, 23.457], [2.918, 1.118, 18.165], [8.704, 0.66, 15.914], [1.338, 10.305, 23.883], [8.384, -0.03, 17.845], [3.423, 7.211, 16.169], [1.279, 1.403, 20.324], [3.085, 0.13, 22.063], [1.336, 1.246, 22.356], [3.086, 3.91, 23.46], [1.027, 3.608, 19.01], [6.589, 7.908, 21.867], [1.453, 4.422, 14.773], [1.249, 10.227, 17.09], [5.362, 7.549, 15.745], [9.862, 9.103, 17.886], [0.896, 8.343, 12.942], [9.802, 3.359, 14.14], [4.894, 6.69, 20.27], [3.242, 6.888, 18.268], [8.352, 1.396, 20.29], [4.829, 0.397, 17.286], [5.877, 1.504, 11.345], [7.959, 9.81, 13.91], [2.421, 6.904, 14.506], [8.962, 9.909, 10.29], [6.376, 4.18, 14.982], [6.909, 9.184, 17.07], [3.359, 4.337, 19.221], [9.688, 2.44, 11.759], [8.307, 5.146, 14.481]]}, "notes_on_the_results": {"known_limit": "Where our DFT code holds a lanthanide's 4f shell in the core, it uses pslibrary's PAW files with an added f projector. That projector was set by agreement with VASP, so a repeat in VASP isn't wholly independent. "}, "run_times": ["melt and quench of 2 cells with the learned potential PET-MAD, 64 runs (163 atoms): 2,333 to 4,987 s each on 4 vCPUs (AMD EPYC, Intel Xeon).", "r²SCAN relaxation in our DFT code, 128 runs (163 atoms): 156 to 1,598 s each on 16 vCPUs (AMD EPYC, Intel Xeon).", "HSE06 single point in our DFT code, 4 runs (163 atoms): 1,265 to 1,348 s each on 16 vCPUs (AMD EPYC, Intel Xeon)."]}